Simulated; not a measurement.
{"formula": "RbNiCrCl6", "space_group": "P312", "property": "relaxed structure and formation energy", "method": {"name": "r²SCAN+U+rVV10 (U = 2.4 eV on Ni and 1 eV on Cr)", "program": "dft", "known_error": "On oxides and halides with a U in our tests, it missed measured formation enthalpies by 0.03 eV per atom and volumes by 2% on average. Its competing phases and elements may have used any of our builds. Put on one zero, their energies agreed within 0.13 meV per atom in nine of ten, but about one magnetic run in fifty ended in another state."}, "notes": ["A learned potential took the relaxation's first steps, and DFT finished it. No distortion of lower symmetry was looked for, except any that an order of spins or orbitals brings, so the crystal may be unstable against one.", "The hull is built from a list of measured and predicted phases of these elements, in the same method. Most of those were relaxed by a learned potential and then loosely by DFT, which in a few left the potential's cell as it was.", "The energies of the metals with a U, and of O₂, F₂ and Cl₂, each have a shift that is fitted to measured formation enthalpies.", "The formation energy is relative to bcc Rb, Ni's fitted energy, Cr's fitted energy and Cl₂'s fitted energy.", "Our list of phases has no other structure of this formula, so none was compared.", "In our tests on five chlorides and bromides, the gap in r²SCAN with a U was up to 1.5 eV too narrow.", "r²SCAN+U+rVV10 can choose the wrong magnetic order, or give one to a crystal that really has none."], "caution": "Some of these results are doubtful; see the notes after them.", "structure": {"cell": {"a": 6.144, "c": 7.353}, "sites": [["Rb", "1a", 0, 0, 0], ["Ni", "1d", "1/3", "2/3", 0.5], ["Cr", "1f", "2/3", "1/3", 0.5], ["Cl", "6l", 0.3667, 0.0061, 0.3165]], "relaxed_in": "r²SCAN+U+rVV10 (U = 2.4 eV on Ni and 1 eV on Cr)", "before_relaxation": {"source": "a calculated one from the Alexandria database", "space_group": "P312", "cell": {"a": 6.222, "c": 7.445}, "sites": [["Rb", "1a", 0, 0, 0], ["Ni", "1d", "1/3", "2/3", 0.5], ["Cr", "1f", "2/3", "1/3", 0.5], ["Cl", "6l", 0.3725, 0.0058, 0.3196]]}}, "values": {"formation_energy_eV_per_atom": -1.479, "energy_above_hull_meV_per_atom": 36, "band_gap_eV": 2.93, "gap_is_direct": false, "least_direct_gap_eV": 2.94, "density_g_per_cm3": 2.82, "volume_Å3_per_atom": 26.71, "magnetic_order": "ferrimagnetic", "kind_of_order_is_decided_in_this_method": false, "net_moment_μB_per_formula_unit": 1.0, "dimensions_of_bonding": 3, "is_polar": false, "nearest_neighbours_Å": {"Cr–Cl": 2.36, "Ni–Cl": 2.41, "Rb–Cl": 3.23}, "neighbours": {"Rb": "6 Cl at 3.23 Å", "Ni": "6 Cl at 2.41 Å [NiCl₆ octahedron, angles 83 to 95°]", "Cr": "6 Cl at 2.36 Å [CrCl₆ octahedron, angles 85 to 95°]", "Cl": "1 Cr at 2.36 Å, 1 Ni at 2.41 Å (Cr–Cl–Ni 96°) and 1 Rb at 3.23 Å"}, "shortest_distances_of_other_pairs_Å": {"Ni–Cr": 3.55}, "lowest_mixture_of_other_formulas": [{"formula": "Rb3Cr2Cl9", "space_group": "P6_3/mmc", "share_of_atoms": 0.518, "formation_energy_eV_per_atom": -1.846, "structure_is_by_analogy": true}, {"formula": "NiCl2", "space_group": "R-3m", "share_of_atoms": 0.333, "formation_energy_eV_per_atom": -1.039, "structure_is_from": "the Materials Project"}, {"formula": "CrCl3", "space_group": "R-3", "share_of_atoms": 0.148, "formation_energy_eV_per_atom": -1.428, "structure_is_from": "the Materials Project"}], "energy_above_that_mixture_meV_per_atom": 36}, "notes_on_the_results": {"notes": ["Through its 6 Cl, Ni shares edges with 3 Cr. Through its 6 Cl, Cr shares edges with 3 Ni. That count leaves out Rb.", "The magnetic order is undecided, since the lowest states are too close to rank with confidence.", "Occupations of the d shells' natural orbitals, out of 1 for each spin, with U = 1 eV on Cr and 2.4 eV on Ni: Ni, majority 1.00 × 5 and minority 1.00 × 3, 0.17 × 2; Cr, majority 0.98 × 3, 0.37 × 2 and minority 0.25 × 2, 0.08 × 3.", "The band gap is indirect, from a point near k = (0.33, 0.33, 0.02) to a point near k = (0.33, 0.29, 0.28). At their nearest, the two edges' k-points lie 0.23 Å⁻¹ apart. Both edges of the gap belong to the majority spin. The least direct gap within one spin lies at a point near k = (0.33, 0.33, 0.14). Here k is in the reciprocal axes of the conventional cell."]}, "run_times": {"relaxation_and_ground_state": ["The learned potential PET-OMat, first guess at the structure, which DFT may not use (9 atoms): 10 s on 4 vCPUs (Intel Xeon).", "r²SCAN+U+rVV10 single point, 12 runs (spin-polarised): from 6 s (9 atoms, 24 k-points, light settings) to 34 s (9 atoms, 192 k-points) on 4 vCPUs, summing to 3.8 min.", "r²SCAN+U+rVV10 single point (18 atoms, 96 k-points, spin-polarised): 12 s on 16 vCPUs (Intel Xeon).", "r²SCAN+U+rVV10 relaxation (9 atoms, 48 k-points, spin-polarised, 5 steps): 8 s on 16 vCPUs (Intel Xeon).", "r²SCAN+U+rVV10 single point (9 atoms, 24 k-points, light settings): 20 s on 4 vCPUs (Intel Xeon).", "r²SCAN+U+rVV10 single point with band energies, 3 runs (9 atoms, 192 k-points, spin-polarised): from 10 s (bands at 12 k-points) to 24 s (bands at 57 k-points) on 16 vCPUs (Intel Xeon), summing to 54 s.", "Together these used 37 vCPU-minutes."]}}